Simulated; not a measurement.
{"property": "core-level binding energies and their shifts (XPS)", "surface": "α-cristobalite SiO₂(101) with 2.4 OSiMe₃ and 2.4 OH per nm²", "species": "BF3 (boron trifluoride), adsorbed whole. Its B is bonded to 1 O of the surface. It accepts 1 hydrogen bond.", "structure_from": "r²SCAN+rVV10 in our DFT code relaxed it, after a search with a learned potential. It's the lowest structure found in which the adsorbate stays whole, and its reactions, which may lead lower, weren't searched for. In that functional it lies at -0.64 eV from the clean slab and the free adsorbate.", "series": ["Core levels after adsorption of compounds of B on α-cristobalite SiO₂(101) with 2.4 OSiMe₃ and 2.4 OH per nm², changing the ligands", "Core levels after adsorption of the compounds MF3 on α-cristobalite SiO₂(101) with 2.4 OSiMe₃ and 2.4 OH per nm², changing the central atom M", "Core levels after adsorption of BF3 on the metals, nitrides and oxides that meet in selective deposition, changing the surface", "Core levels after adsorption of BF3 on α-cristobalite SiO₂(101), changing how the surface is ended"], "slab": "The slab was cut from the bulk crystal, with two sheets of tetrahedra. Its lowest layers are held at the bulk's places, and their cut bonds are capped with H. Its top was annealed with the learned potential PET-MAD-S 1.6, and r²SCAN+rVV10 then chose among several forms. SiMe₃ took the place of H in half of the silanols. Here its cell has 64 O, 36 Si, 48 H, 12 C, B and 3 F in all, on 1.63 nm², which makes 0.61 of the added species per nm². The groups are crowded, and this is one of several ways to place them.", "definition": "A binding energy is the energy that takes one electron out of that atom's core shell, with the other electrons relaxed and the nuclei held, as in the main line of an X-ray photoelectron spectrum (XPS). It counts from the clean face's vacuum level, with the substrate's own lines held where they are on the clean face, as spectra are aligned in practice. A measured spectrum counts from the sample's Fermi level, and so lies several eV lower, so it's the distances between the lines here, the substrate's included, that compare with one. A shift is this line less the other, so that a positive one is a higher binding energy. Its initial-state part is the change in the depth of the shell's Kohn–Sham level without a hole, and its final-state part is the rest, which is negative where the hole is better screened. Satellites, multiplets and vibrations are left out.", "method": "Plane-wave PAW DFT in VASP 6.6.1, in r²SCAN, HSE06 and PBEsol, all on that one structure, with a cutoff of 450 eV, real-space projectors, Gaussian smearing of 0.05 eV, the Γ point, and the Coulomb kernel cut off across the vacuum. The PAW files are O, Si_GW, H, C, B and F. Each energy is the difference of two self-consistent total energies, with and without the hole (ΔSCF). The hole is spherical and has no spin, and the rest of the core is frozen. The runs have no spin. The electron leaves the slab. Our own classical correction turns the thin slab, with a hole in every cell, into a thick solid with one hole. It treats the hole as a charge in a layered dielectric (after Komsa and Pasquarello, Phys. Rev. Lett. 110, 095505, 2013), whose permittivity is the slab's own answer to a field in r²SCAN. With a hole the bands' fillings are held, with few or no empty bands, so VASP's warnings of too few bands and of their order are expected. The energy is minimised until a step gains under 3 meV, or for at most 16 steps (twice, if those still gain over 30), in PBEsol from the ground state's orbitals, and then in each other functional from the last one's. That aims at the state which grows out of the ground state, though where the hole pulls an empty level down, electrons can drift into it. Charges are Bader's, from critic2, and count the hole's own. They're only a rough guide to a shift, since a hole makes its atom's basin swell, and the border between two atoms of one element moves easily. So a species' gain of Bader electrons overstates what the hole draws from the slab, most of all where its atom is bonded to the surface. A bond here is a distance within about 0.4 Å of the sum of two covalent radii.", "scale": "The calculation gives only differences, so each functional is made to match one measured line of each element, which no shift depends on: B 1s at 199.98 eV in BCl3 gas (as given by Beach, 1985); F 1s at 694.31 eV in HF gas (as given by Beach, 1985); O 1s at 539.9 eV in H2O gas (as given by Ozaki et al., 2016); Si 2p3/2 at 107.1 eV in SiH4 gas (our estimate from the 107.3 eV that Ozaki et al., 2016 give for Si 2p, which we take for the doublet's centre).", "known_errors": "Our lab check was on OH, water and small molecules on oxides, half of them on TiO₂. r²SCAN missed 14 measured shifts between two lines of one element in one sample by 0.30 eV on average, or 11% of their mean size (HSE06 by 0.31 eV and PBEsol by 0.29 eV), and by 1.1 at most, and had the right sign in 14 of the 14 of 0.2 eV or more. It missed 4 distances between lines of unlike elements by 0.34 eV on average, or 0.16% (HSE06 by 0.26 eV and PBEsol by 0.53 eV), and by 0.5 at most. That met our own marks. It had no case like this one, with such a species on this sort of substrate, so these values' errors may be larger. On the molecules by which we chose the PAW files, r²SCAN's shifts differed on average from those of all-electron PySCF, whose whole core relaxes, by 0.10 eV for B (3%; 5 molecules; 0.12 eV in the final-state part alone), 0.03 eV for F (3%; 8 molecules; 0.01 eV in the final-state part alone), 0.03 eV for O (2%; 8 molecules; 0.05 eV in the final-state part alone) and 0.18 eV for Si (7%; 6 molecules; 0.11 eV in the final-state part alone). In tests on a few insulators and semiconductors, a line moved by 0.03 eV on average and 0.16 at most with the holes twice as far apart, at the same coverage (21 holes, in PBEsol); by 0.03 eV on average and 0.10 at most with a thicker slab (9 holes, in PBEsol); by 0.01 eV on average and 0.08 at most with a finer k-mesh (15 holes, in PBEsol); by 0.03 eV on average and 0.13 at most with a cutoff of 600 eV and exact projectors (9 holes, in r²SCAN). Between our thin slabs of one compound, the distance of the substrate's own lines from each other varies by up to about 0.4 eV (0.7 in SrTiO₃). No shift of a surface species from a free molecule was checked against measurements, and such a one also has the error of the face's vacuum level. The lines are for this coverage, and include the field of the species in the other cells. In three PBEsol tests outside metals, a quarter of the coverage moved a line by 0.14 to 0.37 eV, or 14 to 27% of the species' change to the vacuum level. A line also depends on its structure: bonds 0.02 Å shorter moved one molecule's Hf 4f by 0.22 eV.", "substrate": {"about": "Its own lines are of a hole on one atom near the clean slab's middle, which is only 7 Å under its outermost atoms, moved by their initial-state shifts to the mean of that element's atoms there.", "binding_energy_eV": {"Si 2p3/2": {"r²SCAN": 107.84, "HSE06": 107.87, "PBEsol": 107.58}, "O 1s": {"r²SCAN": 537.27, "HSE06": 537.23, "PBEsol": 537.22}}, "electronic_permittivity_in_the_slab's_middle_in_r²SCAN": 2.2, "change_of_the_vacuum_level_from_the_clean_face's_in_r²SCAN_eV": 0.33}, "lines": [{"line": "B 1s", "atom": "B1", "which_is": "B in BF3, bonded to 3 F, and to O of the surface", "atoms_like_it_with_itself": 1, "bond_lengths_ang": {"F": [1.35, 1.35, 1.37], "surface O": [1.7]}, "height_over_the_clean_face's_outermost_heavy_atom_ang": -2.0, "binding_energy_eV": {"r²SCAN": 200.01, "HSE06": 199.93, "PBEsol": 199.82}, "shifts": [{"from": "free BF3's B bonded to 3 F", "eV": {"r²SCAN": -2.9, "HSE06": -2.93, "PBEsol": -2.93}, "initial-state_part_in_r²SCAN_eV": -1.06, "final-state_part_in_r²SCAN_eV": -1.84}], "in_r²SCAN": {"bader_charge_without_and_with_the_hole_e": [2.46, 2.35], "species'_gain_of_bader_electrons_with_the_hole": 0.35, "correction_for_the_hole's_images_already_included_eV": 2.13}}, {"line": "F 1s", "atom": "F2", "which_is": "F in BF3, bonded to B", "atoms_like_it_with_itself": 3, "bond_lengths_ang": {"B": [1.35]}, "height_over_the_clean_face's_outermost_heavy_atom_ang": -0.9, "binding_energy_eV": {"r²SCAN": 691.59, "HSE06": 691.55, "PBEsol": 691.53}, "shifts": [{"from": "free BF3's F bonded to B", "eV": {"r²SCAN": -3.21, "HSE06": -3.26, "PBEsol": -3.25}, "initial-state_part_in_r²SCAN_eV": -1.84, "final-state_part_in_r²SCAN_eV": -1.37}], "in_r²SCAN": {"bader_charge_without_and_with_the_hole_e": [-0.84, -0.01], "species'_gain_of_bader_electrons_with_the_hole": 0.1, "range_of_the_like_atoms'_initial-state_shifts_from_this_one_eV": [-0.06, 0.11], "correction_for_the_hole's_images_already_included_eV": 2.18}}, {"line": "O 1s", "atom": "O3", "which_is": "surface O bonded to H and Si, and to B of the species", "atoms_like_it_with_itself": 1, "bond_lengths_ang": {"H": [0.97], "Si": [1.69], "species B": [1.7]}, "height_over_the_clean_face's_outermost_heavy_atom_ang": -3.2, "binding_energy_eV": {"r²SCAN": 539.63, "HSE06": 539.63, "PBEsol": 539.51}, "shifts": [{"from": "the substrate's own line", "eV": {"r²SCAN": 2.36, "HSE06": 2.4, "PBEsol": 2.29}, "initial-state_part_in_r²SCAN_eV": 1.96, "final-state_part_in_r²SCAN_eV": 0.4}], "in_r²SCAN": {"bader_charge_without_and_with_the_hole_e": [-1.48, null], "correction_for_the_hole's_images_already_included_eV": 2.08}}], "agreement_of_the_functionals": {"shifts_whose_sign_they_agree_on": 3, "shifts_whose_sign_they_disagree_on": 0, "their_mean_span": "0.06 eV, or 2% of the shifts' mean size"}, "clean_face's_top_atoms'_binding_energies_in_r²SCAN_eV": ["O bonded to H and Si, 3.3 Å deep: 537.76", "O bonded to 2 Si, 2.7 Å deep: 536.72"], "structure": {"about": "In Å, with z along the outward normal. The atoms with lines are numbered, and the rest of the species and the slab's nearest atoms follow.", "cell_ang": [[12.857, 0.0, 0.0], [-2.052, 12.692, 0.0], [0.0, 0.0, 23.0]], "atoms": ["B1 0.00 0.00 0.00", "F2 -0.43 0.68 1.08", "O3 -0.10 1.16 -1.23", "F -0.83 -0.98 -0.43", "F 1.32 -0.34 0.03", "H -0.33 2.05 -0.92", "Si -0.09 0.76 -2.87", "H 2.88 -1.17 -1.04", "H 1.06 2.32 1.11", "O 0.74 -0.61 -2.87", "H -3.00 0.18 0.45", "H -0.97 -2.71 1.57", "O 0.65 1.91 -3.69", "O -1.58 0.54 -3.40", "H 3.32 0.59 1.85", "O -0.26 -3.04 -2.38", "O 3.60 -1.73 -1.35", "H -3.24 -1.19 1.53", "C 1.66 3.23 0.99", "H -3.56 0.45 2.10", "H 1.25 3.83 0.18", "C -3.65 -0.22 1.24", "O 3.56 2.07 -0.78", "H 1.79 -3.66 0.80", "Si 0.63 -2.15 -3.38", "Si -1.63 -3.89 -2.28"]}, "run_times": ["the ground state of a slab in VASP, in PBEsol and then r²SCAN and then HSE06, with its answer to a field (164 atoms): 1,513 s on 16 vCPUs (AMD EPYC).", "a core hole of a slab in VASP, in PBEsol and then r²SCAN and then HSE06, 3 runs (164 atoms): 1,025 to 1,177 s each on 16 vCPUs (AMD EPYC)."]}